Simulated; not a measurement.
{"material": "amorphous La₀.₆Zr₀.₄O₁.₇ on Si", "family": "amorphous insulators on silicon, germanium and other cubic channels", "design": {"channel": "Si", "host": "La", "guest": "Zr", "share": 0.4, "nitrogen": 0}, "what": "one periodic stack of amorphous La₀.₆Zr₀.₄O₁.₇ and Si(001), with two interfaces", "formula": "La24Zr16O84Si88", "method": "A stack is periodic, with two abrupt interfaces on Si(001), and has no native oxide, interlayer, hydrogen or fixed charge. The insulator has just enough extra anions to take the electrons of the faces' cut bonds. The insulator was melted and quenched between the faces by the learned potential PET-MAD, with every mass set to 25 u, under restraints that keep the channel whole, its back bonds free of anions, the anions apart and the film unpolarised. Then r²SCAN relaxed it for up to about eight steps at one k-point, with the channel's inner planes held, and lined up the two sides by the potentials at their atoms. The insulator's edges are medians over 6 cells of the glass alone, which PET-MAD quenched and r²SCAN relaxed. They are from PBE0 with 1/ε∞ of exact exchange, in one snapshot of PET-MAD's zero-point and 300 K vibrations. The channel's edges are HSE06's at r²SCAN's lattice, with the valence edge raised as spin–orbit coupling raises r²SCAN's. The code is our DFT code, but for the channel's lattice and spin–orbit shift and the glass's ε∞, which are VASP's.", "check_against_measurements": {"summary": "This method failed its check, against internal photoemission from one group on 12 channels and photoemission from seven groups on silicon. Between channels, a change in the insulator's conduction edge over the channel's valence edge was 0.68 eV off (root mean square), where 0.5 was allowed and predicting no change gives 0.70. A change of insulator was 0.69 eV off for electrons, against 0.64, and 0.87 for holes, against 0.92. Without silica, both were about twice as far off as predicting no change. Against internal photoemission, the conduction edges of insulators other than silica lay 0.5 eV too low on silicon, on average, and 0.5 eV too high on germanium. Barriers for holes were 0.7 eV too high on average, and Al₂O₃'s and HfO₂'s on silicon 0.9 to 2.3 eV too high. Nine of the alloy channels weren't compared, SiGe among them. The channel's gap, which the barrier for electrons subtracts, is unchecked, as are the density, the permittivity and the bonds.", "properties": {}}, "caveats": ["The potential feels no long-range field, and it sets where the ions near the interface end up, and so the interface's dipole. Melting eight pairs again in r²SCAN moved their mean barriers by up to 0.7 eV, and the standard errors leave that out.", "A stack has a gap if r²SCAN gives it over 0.3 eV at its one k-point. The others are averaged in, and the mean is unsound if they are the majority.", "By our own rule, a cell is partly crystallised if its cations' strongest Bragg peak is over half a perfect crystal's. Glassy ones have 0.15 to 0.4 of it, and some lie between.", "The hybrid's gaps of these glasses can miss those of real films by about 2 eV either way. Silica's is 9.9 eV against a measured 8.9 (Afanas'ev and Stesmans, 2000)."], "against_photoemission": "This very pair wasn't compared. In the check's AlLaO₃ on Si, the insulator's conduction edge over the channel's valence edge is within 0.1 eV of one group's measured value, and the barrier for holes is 0.36 eV above what follows from that group's gap of the insulator. In the check's LaLuO₃ on Si, the insulator's conduction edge over the channel's valence edge is 0.12 eV below one group's measured value, and the barrier for holes is 0.21 eV above what follows from that group's gap of the insulator. In the check's LaScO₃ on Si, the insulator's conduction edge over the channel's valence edge is 0.18 eV below one group's measured value, and the barrier for holes is within 0.1 eV of what follows from that group's gap of the insulator. This design may miss by another amount.", "this_stack": {"electron_barrier_ev": 1.644, "hole_barrier_ev": 2.789, "r2scan_gap_at_one_k_point_ev": 1.198}, "mean_of_all_stacks": {"electron_barrier_ev": 1.835, "hole_barrier_ev": 2.598, "percent_with_a_gap": 100.0}, "partly_crystallised": false, "strongest_bragg_peak_of_the_cations": 0.3, "mean_atom_of_the_channel_faces": {"bonds_to_insulator_anions": 2.0, "bonds_to_insulator_cations": 0.0, "bonds_along_the_face": 0.0, "share_with_under_four_bonds": 0.0}, "largest_force_left_ev_angstrom": 0.047, "quench_ps": 13.8, "structure_from_learned_potential": {"lattice_angstrom": [[10.88, 0.0, 0.0], [0.0, 10.88, 0.0], [0.0, 0.0, 32.004]], "sites_fractional": [["Si", 0.99, 0.9776, 0.4253], ["Si", 0.2691, 0.2735, 0.432], ["Si", 0.0211, 0.513, 0.4245], ["Si", 0.2412, 0.7087, 0.4254], ["Si", 0.5208, 0.0202, 0.4222], ["Si", 0.7225, 0.2295, 0.4257], ["Si", 0.4873, 0.4687, 0.4229], ["Si", 0.7756, 0.7661, 0.4252], ["Si", 0.1294, 0.3705, 0.3841], ["Si", 0.3716, 0.1299, 0.3852], ["Si", 0.1349, 0.8671, 0.3854], ["Si", 0.3813, 0.6138, 0.3812], ["Si", 0.624, 0.3646, 0.3799], ["Si", 0.8781, 0.1257, 0.3856], ["Si", 0.6281, 0.8718, 0.3834], ["Si", 0.8779, 0.6214, 0.3828], ["Si", 0.0008, 0.2495, 0.3415], ["Si", 0.2507, 0.0003, 0.342], ["Si", 0.0022, 0.7502, 0.3407], ["Si", 0.2489, 0.4962, 0.3395], ["Si", 0.4945, 0.246, 0.3389], ["Si", 0.7523, 0.0003, 0.341], ["Si", 0.5011, 0.7493, 0.3407], ["Si", 0.7495, 0.499, 0.3405], ["Si", 0.125, 0.125, 0.2974], ["Si", 0.375, 0.375, 0.2974], ["Si", 0.125, 0.625, 0.2974], ["Si", 0.375, 0.875, 0.2974], ["Si", 0.625, 0.125, 0.2974], ["Si", 0.875, 0.375, 0.2974], ["Si", 0.625, 0.625, 0.2974], ["Si", 0.875, 0.875, 0.2974], ["Si", 0.0, 0.0, 0.255], ["Si", 0.25, 0.25, 0.255], ["Si", 0.0, 0.5, 0.255], ["Si", 0.25, 0.75, 0.255], ["Si", 0.5, 0.0, 0.255], ["Si", 0.75, 0.25, 0.255], ["Si", 0.5, 0.5, 0.255], ["Si", 0.75, 0.75, 0.255], ["Si", 0.125, 0.375, 0.2125], ["Si", 0.375, 0.125, 0.2125], ["Si", 0.125, 0.875, 0.2125], ["Si", 0.375, 0.625, 0.2125], ["Si", 0.625, 0.375, 0.2125], ["Si", 0.875, 0.125, 0.2125], ["Si", 0.625, 0.875, 0.2125], ["Si", 0.875, 0.625, 0.2125], ["Si", 0.0, 0.25, 0.17], ["Si", 0.25, 0.0, 0.17], ["Si", 0.0, 0.75, 0.17], ["Si", 0.25, 0.5, 0.17], ["Si", 0.5, 0.25, 0.17], ["Si", 0.75, 0.0, 0.17], ["Si", 0.5, 0.75, 0.17], ["Si", 0.75, 0.5, 0.17], ["Si", 0.125, 0.125, 0.1275], ["Si", 0.375, 0.375, 0.1275], ["Si", 0.125, 0.625, 0.1275], ["Si", 0.375, 0.875, 0.1275], ["Si", 0.625, 0.125, 0.1275], ["Si", 0.875, 0.375, 0.1275], ["Si", 0.625, 0.625, 0.1275], ["Si", 0.875, 0.875, 0.1275], ["Si", 0.0029, 0.0036, 0.0849], ["Si", 0.245, 0.2508, 0.0834], ["Si", 0.0014, 0.5031, 0.084], ["Si", 0.2535, 0.7449, 0.084], ["Si", 0.4968, 0.0051, 0.0838], ["Si", 0.7527, 0.2444, 0.0857], ["Si", 0.5024, 0.4992, 0.0845], ["Si", 0.748, 0.7516, 0.0849], ["Si", 0.1286, 0.3837, 0.0395], ["Si", 0.364, 0.1237, 0.0395], ["Si", 0.1257, 0.8742, 0.0439], ["Si", 0.3847, 0.6253, 0.0395], ["Si", 0.6188, 0.3587, 0.0445], ["Si", 0.8859, 0.1334, 0.041], ["Si", 0.6296, 0.8837, 0.0426], ["Si", 0.8739, 0.6286, 0.0418], ["Si", 0.9846, 0.282, 0.9957], ["Si", 0.2625, 0.9713, 0.9973], ["Si", 0.9798, 0.7799, 0.0015], ["Si", 0.2793, 0.4842, 0.9964], ["Si", 0.4725, 0.2615, 0.997], ["Si", 0.7758, 0.9919, 0.0015], ["Si", 0.4926, 0.7758, 0.9994], ["Si", 0.7591, 0.4751, 0.0078], ["O", 0.6072, 0.9303, 0.8702], ["O", 0.1261, 0.6165, 0.4357], ["Zr", 0.9658, 0.1309, 0.7032], ["O", 0.8397, 0.8411, 0.8253], ["O", 0.6594, 0.6986, 0.6395], ["Zr", 0.7055, 0.0995, 0.5782], ["La", 0.8124, 0.9322, 0.9003], ["O", 0.3489, 0.0868, 0.8603], ["O", 0.3178, 0.9961, 0.5455], ["O", 0.2397, 0.4308, 0.7554], ["Zr", 0.9032, 0.3616, 0.6075], ["O", 0.0203, 0.7249, 0.5249], ["O", 0.7808, 0.136, 0.8697], ["O", 0.4171, 0.6207, 0.7363], ["La", 0.2961, 0.227, 0.55], ["Zr", 0.6399, 0.7517, 0.5795], ["La", 0.4621, 0.3988, 0.7534], ["La", 0.8654, 0.8909, 0.5165], ["O", 0.7335, 0.0506, 0.9574], ["O", 0.2129, 0.2327, 0.477], ["O", 0.8188, 0.1095, 0.5294], ["O", 0.5504, 0.7515, 0.9532], ["O", 0.9156, 0.2179, 0.7577], ["O", 0.2156, 0.9905, 0.9487], ["O", 0.0586, 0.9922, 0.6661], ["O", 0.9654, 0.4559, 0.4669], ["La", 0.2892, 0.0312, 0.7853], ["O", 0.0324, 0.2611, 0.948], ["Zr", 0.0497, 0.0765, 0.6055], ["O", 0.1196, 0.1886, 0.8159], ["O", 0.2992, 0.7992, 0.8893], ["O", 0.5291, 0.13, 0.5501], ["Zr", 0.9979, 0.5562, 0.679], ["O", 0.1444, 0.1849, 0.7252], ["La", 0.7138, 0.2701, 0.9251], ["O", 0.0295, 0.5231, 0.6133], ["O", 0.377, 0.3785, 0.4424], ["O", 0.0524, 0.7399, 0.9593], ["O", 0.058, 0.9154, 0.5738], ["O", 0.7223, 0.2708, 0.6096], ["O", 0.6336, 0.8227, 0.7181], ["La", 0.9589, 0.6545, 0.8137], ["O", 0.1914, 0.651, 0.8034], ["Zr", 0.2362, 0.6256, 0.7443], ["La", 0.9047, 0.0549, 0.8092], ["La", 0.4373, 0.9467, 0.9112], ["O", 0.5775, 0.3138, 0.8755], ["O", 0.2301, 0.8185, 0.7277], ["O", 0.973, 0.4435, 0.7976], ["O", 0.9823, 0.2251, 0.6443], ["O", 0.3823, 0.878, 0.9875], ["Zr", 0.09, 0.324, 0.7703], ["O", 0.8775, 0.8778, 0.4356], ["O", 0.4616, 0.7937, 0.5544], ["Zr", 0.4933, 0.9654, 0.5246], ["Zr", 0.0242, 0.7137, 0.5869], ["O", 0.4719, 0.951, 0.7865], ["O", 0.9815, 0.7465, 0.6548], ["O", 0.8296, 0.7641, 0.579], ["O", 0.6412, 0.3341, 0.7934], ["La", 0.4201, 0.5937, 0.5177], ["O", 0.7567, 0.4781, 0.8901], ["O", 0.6266, 0.1182, 0.4387], ["O", 0.0784, 0.6707, 0.8791], ["O", 0.6379, 0.267, 0.7035], ["La", 0.3009, 0.5774, 0.861], ["Zr", 0.6262, 0.4682, 0.8411], ["La", 0.034, 0.5099, 0.9252], ["Zr", 0.6319, 0.377, 0.6577], ["O", 0.5239, 0.1971, 0.9555], ["O", 0.7645, 0.3041, 0.4666], ["O", 0.1812, 0.572, 0.6827], ["O", 0.3769, 0.3738, 0.9843], ["O", 0.6675, 0.9107, 0.5367], ["O", 0.1656, 0.4079, 0.8807], ["O", 0.0389, 0.9642, 0.8798], ["La", 0.3696, 0.9128, 0.6216], ["O", 0.004, 0.9696, 0.7475], ["O", 0.4578, 0.9627, 0.464], ["O", 0.874, 0.3914, 0.5479], ["O", 0.611, 0.9457, 0.6135], ["O", 0.0109, 0.6741, 0.7347], ["O", 0.8779, 0.8848, 0.9863], ["La", 0.2975, 0.55, 0.6227], ["O", 0.4126, 0.7146, 0.6494], ["O", 0.445, 0.4792, 0.819], ["O", 0.8223, 0.4583, 0.654], ["O", 0.2241, 0.5409, 0.954], ["La", 0.7911, 0.8782, 0.6542], ["O", 0.0718, 0.2115, 0.5609], ["Zr", 0.6734, 0.6317, 0.9198], ["O", 0.705, 0.0357, 0.7869], ["La", 0.1806, 0.8681, 0.513], ["O", 0.6237, 0.5133, 0.7045], ["O", 0.3016, 0.7334, 0.4716], ["O", 0.3333, 0.4405, 0.5581], ["La", 0.5764, 0.1402, 0.8327], ["O", 0.8199, 0.7248, 0.9141], ["O", 0.5532, 0.5234, 0.4646], ["La", 0.7627, 0.5103, 0.4974], ["Zr", 0.1295, 0.8304, 0.9081], ["O", 0.6159, 0.5918, 0.5494], ["O", 0.8021, 0.0499, 0.6961], ["O", 0.2399, 0.1198, 0.6161], ["La", 0.3069, 0.2066, 0.6802], ["O", 0.5649, 0.6358, 0.8688], ["O", 0.8688, 0.3851, 0.985], ["O", 0.9984, 0.4092, 0.7144], ["O", 0.6728, 0.5146, 0.9692], ["La", 0.9656, 0.2431, 0.4975], ["La", 0.5903, 0.0501, 0.7247], ["La", 0.797, 0.4107, 0.7517], ["O", 0.8571, 0.0295, 0.607], ["La", 0.1703, 0.1935, 0.8866], ["O", 0.4113, 0.0307, 0.6781], ["La", 0.6345, 0.812, 0.8069], ["Zr", 0.0657, 0.8449, 0.7082], ["O", 0.7385, 0.5763, 0.7995], ["Zr", 0.5478, 0.6823, 0.6922], ["O", 0.0328, 0.0106, 0.4735], ["O", 0.7501, 0.7203, 0.4726], ["O", 0.4086, 0.1841, 0.7537], ["O", 0.2105, 0.7193, 0.5865], ["O", 0.4452, 0.3827, 0.6517]]}, "structure_after_r2scan": {"lattice_angstrom": [[10.88, 0.0, 0.0], [0.0, 10.88, 0.0], [0.0, 0.0, 32.004]], "sites_fractional": [["Si", 0.9877, 0.9766, 0.4256], ["Si", 0.2665, 0.2759, 0.4305], ["Si", 0.0196, 0.5147, 0.4242], ["Si", 0.2391, 0.7097, 0.4248], ["Si", 0.52, 0.0224, 0.4207], ["Si", 0.7209, 0.2307, 0.4244], ["Si", 0.4861, 0.4677, 0.4214], ["Si", 0.7715, 0.768, 0.4242], ["Si", 0.1276, 0.373, 0.3835], ["Si", 0.3697, 0.1312, 0.3848], ["Si", 0.1337, 0.8683, 0.3857], ["Si", 0.3806, 0.6155, 0.381], ["Si", 0.6233, 0.3647, 0.3787], ["Si", 0.8787, 0.126, 0.3856], ["Si", 0.6262, 0.8733, 0.3826], ["Si", 0.8758, 0.6227, 0.3828], ["Si", 0.0005, 0.2497, 0.3411], ["Si", 0.2501, 0.0002, 0.3417], ["Si", 0.0018, 0.7504, 0.3406], ["Si", 0.2492, 0.497, 0.3392], ["Si", 0.4935, 0.2456, 0.3382], ["Si", 0.7527, 0.0008, 0.3407], ["Si", 0.5005, 0.7496, 0.3401], ["Si", 0.7495, 0.4993, 0.34], ["Si", 0.125, 0.125, 0.2974], ["Si", 0.375, 0.375, 0.2974], ["Si", 0.125, 0.625, 0.2974], ["Si", 0.375, 0.875, 0.2974], ["Si", 0.625, 0.125, 0.2974], ["Si", 0.875, 0.375, 0.2974], ["Si", 0.625, 0.625, 0.2974], ["Si", 0.875, 0.875, 0.2974], ["Si", 0.0, 0.0, 0.255], ["Si", 0.25, 0.25, 0.255], ["Si", 0.0, 0.5, 0.255], ["Si", 0.25, 0.75, 0.255], ["Si", 0.5, 0.0, 0.255], ["Si", 0.75, 0.25, 0.255], ["Si", 0.5, 0.5, 0.255], ["Si", 0.75, 0.75, 0.255], ["Si", 0.125, 0.375, 0.2125], ["Si", 0.375, 0.125, 0.2125], ["Si", 0.125, 0.875, 0.2125], ["Si", 0.375, 0.625, 0.2125], ["Si", 0.625, 0.375, 0.2125], ["Si", 0.875, 0.125, 0.2125], ["Si", 0.625, 0.875, 0.2125], ["Si", 0.875, 0.625, 0.2125], ["Si", 0.0, 0.25, 0.17], ["Si", 0.25, 0.0, 0.17], ["Si", 0.0, 0.75, 0.17], ["Si", 0.25, 0.5, 0.17], ["Si", 0.5, 0.25, 0.17], ["Si", 0.75, 0.0, 0.17], ["Si", 0.5, 0.75, 0.17], ["Si", 0.75, 0.5, 0.17], ["Si", 0.125, 0.125, 0.1275], ["Si", 0.375, 0.375, 0.1275], ["Si", 0.125, 0.625, 0.1275], ["Si", 0.375, 0.875, 0.1275], ["Si", 0.625, 0.125, 0.1275], ["Si", 0.875, 0.375, 0.1275], ["Si", 0.625, 0.625, 0.1275], ["Si", 0.875, 0.875, 0.1275], ["Si", 0.002, 0.0038, 0.0854], ["Si", 0.2442, 0.2517, 0.0836], ["Si", 0.9998, 0.5037, 0.0842], ["Si", 0.2526, 0.7458, 0.0843], ["Si", 0.4953, 0.0056, 0.0839], ["Si", 0.7514, 0.2459, 0.086], ["Si", 0.5009, 0.5003, 0.0848], ["Si", 0.7463, 0.7531, 0.0851], ["Si", 0.1261, 0.3842, 0.0398], ["Si", 0.3613, 0.1234, 0.0396], ["Si", 0.1219, 0.8724, 0.0445], ["Si", 0.3823, 0.6264, 0.0397], ["Si", 0.6163, 0.3592, 0.0452], ["Si", 0.8843, 0.1335, 0.0419], ["Si", 0.6283, 0.8855, 0.0427], ["Si", 0.8697, 0.628, 0.0423], ["Si", 0.9813, 0.2811, 0.9966], ["Si", 0.2572, 0.9697, 0.998], ["Si", 0.9743, 0.7788, 0.0023], ["Si", 0.2762, 0.4853, 0.9969], ["Si", 0.4705, 0.2632, 0.9979], ["Si", 0.7749, 0.9942, 0.0019], ["Si", 0.4899, 0.7783, 0.0003], ["Si", 0.7556, 0.4749, 0.0081], ["O", 0.5908, 0.935, 0.8691], ["O", 0.1243, 0.6178, 0.4365], ["Zr", 0.9491, 0.1342, 0.7021], ["O", 0.8252, 0.8444, 0.8232], ["O", 0.6354, 0.703, 0.638], ["Zr", 0.6877, 0.1034, 0.5759], ["La", 0.7961, 0.9381, 0.8995], ["O", 0.335, 0.0879, 0.8611], ["O", 0.3023, 0.9943, 0.5437], ["O", 0.2201, 0.4353, 0.7554], ["Zr", 0.8831, 0.3629, 0.6073], ["O", 0.9943, 0.72, 0.5246], ["O", 0.7667, 0.1403, 0.8688], ["O", 0.3969, 0.627, 0.7357], ["La", 0.2852, 0.2243, 0.5483], ["Zr", 0.624, 0.7518, 0.5776], ["La", 0.4433, 0.4057, 0.7524], ["La", 0.8521, 0.8955, 0.5162], ["O", 0.7335, 0.0563, 0.9582], ["O", 0.2085, 0.2361, 0.4754], ["O", 0.8041, 0.1135, 0.528], ["O", 0.5457, 0.753, 0.9539], ["O", 0.8978, 0.2213, 0.7565], ["O", 0.2069, 0.9845, 0.9495], ["O", 0.0374, 0.9933, 0.6649], ["O", 0.9638, 0.4561, 0.4662], ["La", 0.2683, 0.0382, 0.7804], ["O", 0.0265, 0.2592, 0.9487], ["Zr", 0.033, 0.0763, 0.6043], ["O", 0.1034, 0.1892, 0.8142], ["O", 0.2811, 0.7962, 0.8885], ["O", 0.5104, 0.1297, 0.548], ["Zr", 0.9803, 0.5584, 0.6783], ["O", 0.1284, 0.1884, 0.7241], ["La", 0.7062, 0.276, 0.9236], ["O", 0.0092, 0.5255, 0.6128], ["O", 0.3743, 0.3806, 0.4415], ["O", 0.0452, 0.7349, 0.9602], ["O", 0.0357, 0.9147, 0.5729], ["O", 0.7026, 0.2753, 0.6083], ["O", 0.6161, 0.8264, 0.7174], ["La", 0.939, 0.655, 0.8152], ["O", 0.1738, 0.6564, 0.8026], ["Zr", 0.2153, 0.6295, 0.7435], ["La", 0.8879, 0.0583, 0.8075], ["La", 0.4209, 0.939, 0.9098], ["O", 0.5644, 0.3193, 0.8751], ["O", 0.2102, 0.8226, 0.726], ["O", 0.9545, 0.4459, 0.7973], ["O", 0.9664, 0.2273, 0.643], ["O", 0.3795, 0.88, 0.9885], ["Zr", 0.0705, 0.3284, 0.7695], ["O", 0.8733, 0.8788, 0.4348], ["O", 0.4469, 0.7896, 0.5524], ["Zr", 0.477, 0.963, 0.5228], ["Zr", 0.0006, 0.7113, 0.5866], ["O", 0.4525, 0.9553, 0.7844], ["O", 0.9614, 0.748, 0.6543], ["O", 0.8122, 0.7674, 0.5794], ["O", 0.6223, 0.3389, 0.7925], ["La", 0.4157, 0.5847, 0.5153], ["O", 0.7467, 0.4829, 0.8879], ["O", 0.6242, 0.1206, 0.438], ["O", 0.0613, 0.669, 0.8796], ["O", 0.6219, 0.2725, 0.702], ["La", 0.2832, 0.579, 0.8601], ["Zr", 0.6099, 0.4735, 0.8402], ["La", 0.0273, 0.5069, 0.9268], ["Zr", 0.6137, 0.3829, 0.6565], ["O", 0.5232, 0.2028, 0.9561], ["O", 0.7614, 0.3083, 0.4649], ["O", 0.1634, 0.5687, 0.6815], ["O", 0.3751, 0.3756, 0.9857], ["O", 0.6521, 0.9145, 0.5367], ["O", 0.1521, 0.4071, 0.8808], ["O", 0.0224, 0.9649, 0.8809], ["La", 0.3595, 0.9204, 0.6217], ["O", 0.9919, 0.9759, 0.7472], ["O", 0.4553, 0.963, 0.4619], ["O", 0.8635, 0.393, 0.5472], ["O", 0.5917, 0.9521, 0.6126], ["O", 0.9948, 0.6757, 0.7338], ["O", 0.8758, 0.8861, 0.9868], ["La", 0.2793, 0.5551, 0.6208], ["O", 0.3902, 0.7208, 0.6492], ["O", 0.429, 0.4849, 0.8185], ["O", 0.8033, 0.4605, 0.6539], ["O", 0.2208, 0.5397, 0.954], ["La", 0.7718, 0.8824, 0.6526], ["O", 0.0618, 0.2078, 0.5594], ["Zr", 0.6653, 0.633, 0.9192], ["O", 0.6863, 0.0381, 0.7866], ["La", 0.1692, 0.8504, 0.5158], ["O", 0.6051, 0.5195, 0.7037], ["O", 0.2999, 0.7337, 0.471], ["O", 0.3237, 0.4396, 0.5574], ["La", 0.557, 0.1447, 0.8327], ["O", 0.8082, 0.7314, 0.9125], ["O", 0.5535, 0.5204, 0.4632], ["La", 0.7617, 0.5147, 0.4963], ["Zr", 0.112, 0.8289, 0.9084], ["O", 0.6091, 0.592, 0.5476], ["O", 0.7872, 0.0498, 0.6963], ["O", 0.2249, 0.1182, 0.6157], ["La", 0.2891, 0.213, 0.6783], ["O", 0.5495, 0.6378, 0.8699], ["O", 0.866, 0.3845, 0.9859], ["O", 0.98, 0.4117, 0.7142], ["O", 0.6727, 0.5138, 0.9684], ["La", 0.9577, 0.244, 0.497], ["La", 0.5733, 0.0564, 0.724], ["La", 0.7775, 0.4152, 0.7505], ["O", 0.8383, 0.0352, 0.6057], ["La", 0.1574, 0.1916, 0.8855], ["O", 0.3958, 0.0375, 0.6784], ["La", 0.6203, 0.8192, 0.8041], ["Zr", 0.0448, 0.8481, 0.7078], ["O", 0.7195, 0.5818, 0.7984], ["Zr", 0.5275, 0.6871, 0.6917], ["O", 0.0266, 0.0077, 0.4742], ["O", 0.7416, 0.7243, 0.4715], ["O", 0.3917, 0.1915, 0.7521], ["O", 0.1881, 0.7193, 0.5828], ["O", 0.4253, 0.3893, 0.6522]]}, "definitions": "The barrier for holes is the channel's valence edge less the insulator's, and that for electrons is the insulator's conduction edge less the channel's. By our own rule, the glass's valence edge passes over one filled level for every 20 anions, which in oxides usually puts it 0.2 to 0.7 eV under the highest, and with nitrogen can put it further. Its conduction edge passes over up to as many empty levels that are spread over fewer than ten atoms.", "run_times": ["r²SCAN and HSE06 on the channel's crystal in our DFT code (8 atoms): 26 s on 16 vCPUs (Intel Xeon).", "melt, quench and vibrations of the glass with PET-MAD, 6 runs (100 atoms): 2,197 to 2,716 s each on 4 vCPUs (AMD EPYC).", "r²SCAN relaxation of the glass in our DFT code, 6 runs (100 atoms): 167 to 1,066 s each on 16 vCPUs (AMD EPYC, Intel Xeon).", "levels of the glass in our DFT code, once with HSE06 and twice with dielectric-dependent PBE0, 6 runs (100 atoms): 274 to 711 s each on 16 vCPUs (AMD EPYC, Intel Xeon).", "melt and quench of the insulator on the channel with PET-MAD, 10 runs (212 atoms): 546 to 983 s each on 16 vCPUs (AMD EPYC, Intel Xeon).", "r²SCAN relaxation of the stack in our DFT code, 10 runs (212 atoms): 111 to 246 s each on 16 vCPUs (AMD EPYC, Intel Xeon)."]}